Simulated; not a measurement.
{"material": "amorphous Y₂O₃", "defect": "interstitial F", "method": "These results are calculated by density functional theory, in the hybrid HSE06 unless a key names another functional. The film is modelled by 6 periodic cells, with no surface, which were chosen from 12 for a low energy and a wide gap. First the learned potential PET-MAD-S 1.6 quenched them from the melt at about 600 K/ps, with springs to keep hot anions from pairing. r²SCAN then aged each by keeping whichever of over 100 local disturbances lowered it, and r²SCAN+rVV10 relaxed it to zero stress. Plain r²SCAN then relaxed its atoms once more. Each site is a random hollow of a cell. The film only relaxes about the defect, and isn't melted or annealed with it, so an impurity that was there during growth may be bonded otherwise. The search can move the defect by a bond or more, and to another place at each charge. Our plane-wave PAW DFT code relaxed each charge at fixed volume and spin, first in r²SCAN (500 eV) from distorted starts and from the neighbouring charges' structures, and then in HSE06 (450 eV) from the best of those, at the k-point (¼, ¼, ¼), with Γ too for the band edges. Spin–orbit coupling and zero-point motion are left out. Charged cells have Kumagai and Oba's correction, and vertical levels that of Gake et al., both in our own code, with the film's dielectric constants from perturbation theory in r²SCAN, at Γ in one to three of its cells.", "known_error": "In our tests, mostly on vacancies, H and main-group guests in oxides and nitrides, a site's thermodynamic level in HSE06 moved by 0.05 eV in VASP at the same structures (root mean square), by 0.2 in a cell four times as large, and by 0.2 with 60% more starts, which moved a mean of six sites by 0.1. Most hardly moved, and a few by 1 eV or more. Those starts moved HSE06's vertical levels by 0.4 eV, and formation energies in both HSE06 and r²SCAN by 0.2, apart from two sites in Si₃N₄. Where we compared them, HSE06's gaps of such cells lay from about 1.5 eV under measured ones (SiO₂ and AlN) to about 1 over (Nb₂O₅), so whether a level near an edge is in a real film's gap isn't settled.", "check_against_measurements": "In HSE06, eleven vertical levels in amorphous oxides were 0.9 eV from measured absorption, photoemission and detrapping energies (root mean square), which misses our bar of 0.6, though an absorption also has the attraction that these leave out. The error in a change was 1.2 eV, against 2.1 for predicting none. HSE06's thermodynamic levels in two silicate glasses failed against redox potentials in melts: under 80% of pairs were in order, and changes were worse than predicting none. A melt compensates each charge and these cells don't, and the errors follow the defect's charge, by about 1 eV for each unit.", "definitions": "A level is the Fermi level at which two relaxed charges are equal in energy, whatever barrier lies between them. A vertical level keeps the atoms of its first charge, and has no attraction between electron and hole. Each method's edges are its own highest filled and lowest empty levels of the same cell with nothing added. They can be tail states, and they and the film's own traps can lie on the miscoordinated atoms that a fast quench leaves. U is the level at which a charge gains an electron less that at which it loses one. It is given only at sites where every carrier is on or beside the defect, so its mean needn't be the difference of the mean levels. A carrier counts as spread if under about half of it lies in a sphere of 15 atoms' volume. So small a cell can't hold a shallow, hydrogen-like state. A state with no unpaired electron is spin-restricted. Each method has its own state of each charge, which is the lowest that it found, except that one with a spread carrier has to be 0.7 eV lower to count, and one with a carrier trapped elsewhere 0.5 eV. Charges that weren't tried can be lower, as the film itself can trap further carriers. A bond is any contact within 0.45 Å of the covalent radii's sum that no third atom bridges at over 80°. Formation energies have the Fermi level at the method's own valence edge, and exchange atoms with F₂ molecules. They leave out what the glass itself gained, where undoing the defect shows a gain. An atom's spin or share is that in its Voronoi cell.", "charges_tried": ["0", "−1"], "site": "6 of 6", "place_angstrom": [0.75, 4.94, 5.58], "the_host_cells_atoms_by_number_of_bonds_in_r2scan": {"O": {"3": 6, "4": 49, "5": 8}, "Y": {"5": 8, "6": 24, "7": 10}}, "structure_before_relaxing_made_from_the_r2scan_host": {"lattice_angstrom": [[11.605, -0.215, 0.183], [-0.215, 11.305, 0.391], [0.176, 0.379, 11.772]], "positions_angstrom": {"O1": [-0.41, 0.93, 12.12], "O2": [6.47, 3.55, 2.12], "O3": [4.42, 1.13, 8.62], "O4": [11.68, 0.71, 3.46], "O5": [8.88, 2.9, -0.3], "O6": [1.23, 11.81, 10.19], "O7": [3.0, 3.74, 3.3], "O8": [2.15, 9.4, 5.01], "O9": [9.16, 2.16, 5.66], "O10": [8.47, 10.74, 4.76], "O11": [7.64, 7.24, 1.96], "O12": [4.98, 7.55, 0.39], "O13": [8.04, 4.28, 8.83], "O14": [4.86, 3.92, 7.53], "O15": [8.66, 6.51, 5.47], "O16": [3.49, 5.86, 12.77], "O17": [0.85, 2.41, 6.83], "O18": [4.83, 4.09, 11.11], "O19": [11.3, 9.47, 8.98], "O20": [5.01, 6.1, 3.46], "O21": [5.11, 1.3, 1.24], "O22": [7.23, 9.46, 10.69], "O23": [4.6, -0.33, 10.94], "O24": [2.34, 4.78, 6.67], "O25": [6.36, 1.34, 4.34], "O26": [8.98, 1.95, 2.37], "O27": [11.36, -3.45, 5.2], "O28": [9.47, 0.13, 8.79], "O29": [1.27, 5.85, 9.19], "O30": [10.18, 9.02, 3.08], "O31": [7.47, 10.83, 1.96], "O32": [4.38, 6.94, 6.11], "O33": [2.37, 1.24, 0.44], "O34": [9.74, 6.92, 9.36], "O35": [5.02, 9.41, 8.68], "O36": [10.98, -0.19, 6.25], "O37": [11.0, 2.53, 9.35], "O38": [3.23, 0.76, 3.18], "O39": [2.44, 7.26, 3.02], "O40": [6.64, 6.77, 8.23], "O41": [6.85, 1.7, 10.5], "O42": [1.17, 6.44, 0.11], "O43": [11.4, 6.46, 3.01], "O44": [8.24, 9.14, 7.31], "O45": [4.02, 2.17, 5.59], "O46": [4.13, 6.34, 9.62], "O47": [10.5, 8.8, 11.59], "O48": [11.62, 3.65, 3.72], "O49": [10.12, 5.8, 12.34], "O50": [1.66, 9.56, 1.69], "O51": [8.98, 4.79, 3.36], "O52": [2.45, 3.23, 9.67], "O53": [2.2, -0.04, 7.03], "O54": [4.93, 9.97, 5.59], "O55": [4.92, 9.47, 2.63], "O56": [7.24, 1.13, 7.72], "O57": [1.97, 8.42, 8.15], "O58": [10.48, 4.89, 6.88], "O59": [6.31, 4.12, 5.04], "O60": [6.84, 8.33, 4.67], "O61": [0.95, 3.95, 12.55], "O62": [1.82, 8.77, -0.97], "O63": [6.85, 6.02, 11.0], "Y64": [6.01, 2.39, 6.48], "Y65": [12.11, 10.28, 11.99], "Y66": [0.63, 9.45, 6.77], "Y67": [9.24, 9.2, 9.6], "Y68": [9.89, -0.1, 2.38], "Y69": [11.25, 1.9, 5.21], "Y70": [2.97, 6.59, 7.81], "Y71": [7.95, 2.93, 3.99], "Y72": [4.27, 2.02, 10.8], "Y73": [4.12, 8.07, 4.18], "Y74": [10.21, 3.65, 1.7], "Y75": [6.04, 11.23, 9.72], "Y76": [6.54, 8.94, 1.12], "Y77": [1.57, 5.32, 2.31], "Y78": [12.02, 4.1, 8.07], "Y79": [7.13, 6.16, 3.88], "Y80": [2.92, 10.37, 9.27], "Y81": [4.12, 4.8, 5.22], "Y82": [8.73, 6.05, 7.61], "Y83": [3.48, 10.9, 1.71], "Y84": [4.79, 2.4, 3.14], "Y85": [0.05, 0.7, 8.11], "Y86": [0.46, 7.74, 9.99], "Y87": [3.21, 11.25, 5.59], "Y88": [0.73, 8.62, 3.51], "Y89": [3.0, 2.51, 7.56], "Y90": [2.8, 7.74, 0.74], "Y91": [7.24, 1.73, 0.84], "Y92": [6.44, 10.56, 4.01], "Y93": [8.85, 5.36, 10.76], "Y94": [1.61, 2.08, 2.36], "Y95": [0.57, 1.98, -0.86], "Y96": [9.12, 8.68, 5.16], "Y97": [5.59, 5.66, 12.82], "Y98": [9.82, 7.26, 1.63], "Y99": [5.84, 4.81, 9.26], "Y100": [2.65, 5.15, 10.88], "Y101": [10.55, 5.49, 4.78], "Y102": [6.04, 8.44, 6.84], "Y103": [8.75, 2.23, 9.43], "Y104": [8.59, 11.41, 6.92], "Y105": [5.78, 7.83, 10.08], "F106": [0.75, 4.94, 5.58]}}, "gap_in_hse06_ev": 5.1, "gap_in_r2scan_ev": 4.08, "levels": [{"charges": "0/−1", "above_valence_edge_in_hse06_ev": 1.22, "below_conduction_edge_in_hse06_ev": 3.88, "above_valence_edge_in_r2scan_ev": 0.04, "notes_on_hse06": ["Here a carrier lies mainly on the film's atoms beyond the defect's first neighbours at charge 0, in a trap that the film has anyway or that the defect made."]}], "states_in_hse06": [{"charge": "0", "unpaired_electrons": 1, "carriers": "some trapped elsewhere in the film", "lowest_of_the_charges_tried_at_fermi_levels": "below 1.22 eV", "formation_energy_in_hse06_ev": -2.58, "formation_energy_in_r2scan_ev": -2.42, "bonds_of_the_added_F": "Y at 2.27, Y at 2.36, Y at 2.84 Å", "atoms_with_most_spin": [{"atom": "O42", "spin": 0.69, "from_the_added_atom_angstrom": 4.5, "bonds": "Y at 2.25, Y at 2.35, Y at 2.41, Y at 2.77 Å"}, {"atom": "O16", "spin": 0.29, "from_the_added_atom_angstrom": 4.0, "bonds": "Y at 2.18, Y at 2.19, Y at 2.21, Y at 2.35 Å"}], "other_minima": [{"uncorrected_energy_over_this_in_hse06_ev": 0.52, "unpaired_electrons": 1, "carriers": "on or beside the defect"}], "unpaired_electrons_tried_in_either_method": [1], "starts": {"HSE06": 2, "r²SCAN": 12}, "largest_force_ev_per_angstrom": 0.043, "relaxed_positions_of_atoms_that_moved_over_0.15_angstrom": {"O3": [4.3, 0.95, 8.81], "O14": [5.03, 3.6, 7.8], "O16": [3.39, 5.96, 12.7], "O23": [4.61, -0.51, 11.09], "O24": [2.56, 4.62, 6.98], "O39": [2.5, 7.5, 2.81], "O42": [1.33, 6.32, 0.3], "O62": [1.7, 8.67, -1.0], "Y77": [1.68, 5.44, 2.51], "Y81": [3.95, 4.8, 5.16], "Y86": [0.36, 7.78, 9.79], "Y90": [2.89, 7.9, 0.69], "F106": [1.88, 5.85, 4.73]}}, {"charge": "−1", "unpaired_electrons": 0, "lowest_of_the_charges_tried_at_fermi_levels": "above 1.22 eV", "formation_energy_in_hse06_ev": -1.36, "formation_energy_in_r2scan_ev": -2.38, "correction_included_in_hse06_ev": 0.03, "bonds_of_the_added_F": "Y at 2.27, Y at 2.44, Y at 2.69 Å", "unpaired_electrons_tried_in_either_method": [0], "starts": {"HSE06": 2, "r²SCAN": 9}, "largest_force_ev_per_angstrom": 0.043, "relaxed_positions_of_atoms_that_moved_over_0.15_angstrom": {"O3": [4.33, 1.01, 8.76], "O14": [4.99, 3.68, 7.74], "O23": [4.68, -0.4, 11.07], "O24": [2.53, 4.62, 6.94], "O39": [2.49, 7.46, 2.82], "Y77": [1.66, 5.4, 2.46], "Y81": [3.94, 4.8, 5.16], "F106": [1.76, 5.8, 4.69]}}]}